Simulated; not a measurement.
{"formula": "PbBAsS4", "space_group": "P2_1", "property": "electric field gradients and quadrupole couplings", "method": {"name": "r²SCAN+rVV10", "program": "dft", "known_error": "In our tests on 74 crystals, 83 quadrupole couplings of various elements lay typically 10% from the measured ones, and within 25% four times in five, though small ones can be far off."}, "notes": ["The gradients are for atoms at rest. Vzz is the tensor's principal value of largest size. A coupling is the size of eQVzz/h, for the isotope's tabulated quadrupole moment Q (Stone, IAEA, INDC(NDS)-0833, 2021). A site's number counts its element's sites in the structure's order.", "Spin–orbit coupling is left out, which can move the gradients at and beside Pb. In our tests it moved some heavy elements' by next to nothing, and Bi's in Bi₂Se₃ by over half.", "We haven't compared a gradient at Pb with measurement, so the known error doesn't cover it.", "The remaining notes are on the crystal's structure and ground state.", "The gap in r²SCAN+rVV10 is typically 20 to 30% too narrow, by our tests.", "With spin–orbit coupling a gap in r²SCAN+rVV10 is usually too narrow, so it needn't be nearer the real one than the gap without."], "caution": "Some of these results are doubtful; see the notes after them.", "structure": {"cell": {"a": 5.969, "b": 6.092, "c": 9.191, "beta": 108.73}, "sites": [["Pb", "2a", 0.2395, 0, 0.43], ["B", "2a", 0.3194, 0.4489, 0.8078], ["As", "2a", 0.2056, 0.9509, 0.8253], ["S", "2a", 0.056, 0.4448, 0.8598], ["S", "2a", 0.083, 0.4475, 0.4084], ["S", "2a", 0.4705, 0.2002, 0.7826], ["S", "2a", 0.4712, 0.6982, 0.7861]], "relaxed_in": "r²SCAN+rVV10", "starting_structure": "a guess, made by putting other elements into another crystal's structure, and relaxing or resizing it with learned potentials"}, "values": {"sites": {"Pb": {"Vzz_1e21_V_per_m2": -21.3, "asymmetry": 0.93}, "B": {"Vzz_1e21_V_per_m2": 2.47, "asymmetry": 0.16, "isotope": "11B", "quadrupole_coupling_size_MHz": 2.42, "highest_NQR_line_MHz": 1.22}, "As": {"Vzz_1e21_V_per_m2": -15.0, "asymmetry": 0.14, "Vzz_axis": "at 53° to its shortest bond (to S)", "isotope": "75As", "quadrupole_coupling_size_MHz": 113, "highest_NQR_line_MHz": 56.7}, "S1": {"Vzz_1e21_V_per_m2": -10.2, "asymmetry": 0.21, "isotope": "33S", "quadrupole_coupling_size_MHz": 17.1, "highest_NQR_line_MHz": 8.61}, "S2": {"Vzz_1e21_V_per_m2": 12.4, "asymmetry": 0.41, "isotope": "33S", "quadrupole_coupling_size_MHz": 20.8, "highest_NQR_line_MHz": 10.7}, "S3": {"Vzz_1e21_V_per_m2": 12.4, "asymmetry": 0.64, "isotope": "33S", "quadrupole_coupling_size_MHz": 20.7, "highest_NQR_line_MHz": 11.1}, "S4": {"Vzz_1e21_V_per_m2": 11.7, "asymmetry": 0.76, "isotope": "33S", "quadrupole_coupling_size_MHz": 19.6, "highest_NQR_line_MHz": 10.7}}}, "ground_state": {"method": "r²SCAN+rVV10", "program": "dft", "energy_above_hull_meV_per_atom": 12, "magnetic_order": "none"}, "notes_on_the_results": {"notes": ["Among the atoms of As, Vzz lies along 2 different directions.", "By Löwdin's projections, As's p orbital along the axis of Vzz holds 1.05 electrons, and the two across it 0.79 each on average. These counts move charge from anions to cations, so they compare only between sites with like neighbours, and to about 0.03 electron. In our tests such counts followed large changes of a gradient, but not always those of about 10%.", "Where the asymmetry is near 1, Vzz's sign and axis say little."]}, "run_times": {"this_property": ["r²SCAN+rVV10 single point with electric field gradients (14 atoms, 144 k-points): 19 s on 16 vCPUs (Intel Xeon).", "r²SCAN+rVV10 single point (14 atoms, 144 k-points): 24 s on 16 vCPUs (Intel Xeon).", "Together these used 11 vCPU-minutes."]}}